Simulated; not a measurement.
{"formula": "Zr2CuIn", "space_group": "I4/mmm", "property": "relaxed structure and formation energy", "method": {"name": "r²SCAN", "program": "dft", "known_error": "On alloys and other crystals with few anions or none in our tests, it missed measured formation enthalpies by 0.05 eV per atom and volumes by 1.5% on average. Its competing phases and elements may have used any of our builds. Put on one zero, their energies agreed within 0.13 meV per atom in nine of ten, but about one magnetic run in fifty ended in another state."}, "notes": ["A learned potential took the relaxation's first steps, and DFT finished it. No distortion of lower symmetry was looked for, except any that an order of spins or orbitals brings, so the crystal may be unstable against one.", "The hull is built from a list of measured and predicted phases of these elements, in the same method. Most of those were relaxed by a learned potential and then loosely by DFT, which in a few left the potential's cell as it was.", "In our tests the cohesive energies of 22 transition metals missed by 0.4 eV per atom on average, and a compound carries its elements' errors in proportion.", "The states at the Fermi level are averaged over about 0.1 eV.", "A label such as Zr1 counts that element's sites, in the structure's order.", "The formation energy is relative to ω-Zr (lower in r²SCAN than its usual form), fcc Cu and tetragonal In.", "Our list of phases has no other structure of this formula, so none was compared."], "values": {"formation_energy_eV_per_atom": -0.278, "energy_above_hull_meV_per_atom": 68, "cohesive_energy_eV_per_atom": 4.7, "band_gap_eV": 0.0, "states_at_fermi_level_per_eV_per_atom": 0.82, "unenhanced_sommerfeld_coefficient_mJ_per_K2_per_mol_of_atoms": 1.94, "density_g_per_cm3": 7.71, "volume_Å3_per_atom": 19.42, "magnetic_order": "none", "dimensions_of_bonding": 3, "is_polar": false, "nearest_neighbours_Å": {"Zr–Cu": 2.74, "Cu–In": 2.79, "Zr–Zr": 3.13}, "neighbours": {"Zr1": "8 Zr (4 at 3.13 and 4 at 3.23 Å) and 4 In at 3.17 Å [cuboctahedron]", "Zr2": "4 Cu at 2.74 Å, 5 In (4 at 3.13 and 1 at 3.32 Å) and 4 Zr at 3.23 Å", "Cu": "4 Zr at 2.74 Å, 4 In at 2.79 Å and 4 Cu at 3.13 Å [distorted cuboctahedron]", "In": "4 Cu at 2.79 Å and 9 Zr (4 at 3.13, 4 at 3.17 and 1 at 3.32 Å)"}, "lowest_mixture_of_other_formulas": [{"formula": "Zr2Cu2In", "space_group": "P4_2/mnm", "share_of_atoms": 0.625, "formation_energy_eV_per_atom": -0.344, "structure_is_from": "OQMD"}, {"formula": "Zr5In3", "space_group": "I4/mcm", "share_of_atoms": 0.25, "formation_energy_eV_per_atom": -0.375, "structure_is_by_analogy": true}, {"formula": "Zr3In", "space_group": "Pm-3m", "share_of_atoms": 0.125, "formation_energy_eV_per_atom": -0.298, "structure_is_from": "the Materials Project"}], "energy_above_that_mixture_meV_per_atom": 68}, "structure": {"cell": {"a": 4.425, "c": 15.873}, "sites": [["Zr", "4c", 0, 0.5, 0], ["Zr", "4e", 0, 0, 0.148], ["Cu", "4d", 0, 0.5, 0.25], ["In", "4e", 0, 0, 0.3573]], "relaxed_in": "r²SCAN", "before_relaxation": {"source": "a calculated one from the Alexandria database", "space_group": "I4/mmm", "cell": {"a": 4.444, "c": 16.002}, "sites": [["Zr", "4c", 0, 0.5, 0], ["Zr", "4e", 0, 0, 0.146], ["Cu", "4d", 0, 0.5, 0.25], ["In", "4e", 0, 0, 0.358]]}}, "notes_on_the_results": {"notes": ["No lower state came from starting with parallel or opposed spins. The relaxation ended with a net 0.15 μB in its cell of 8 atoms, which counts as only a trace, so the final run had no spin."]}, "run_times": {"relaxation_and_ground_state": ["The learned potential PET-MAD, first guess at the structure, which DFT may not use (8 atoms): 11 s on 4 vCPUs (AMD EPYC).", "r²SCAN single point, 16 runs: from 7 s (8 atoms, 243 k-points, light settings) to 59 s (16 atoms, 128 k-points, spin-polarised, light settings) on 4 vCPUs (AMD EPYC), summing to 5.1 min.", "r²SCAN single point, 2 runs (16 atoms, spin-polarised, light settings): 13 s (128 k-points) and 48 s (144 k-points) on 16 vCPUs (AMD EPYC).", "r²SCAN relaxation, 2 runs (8 atoms, 243 k-points, spin-polarised): 29 s (10 steps) and 36 s (11 steps) on 16 vCPUs (AMD EPYC).", "r²SCAN single point with band energies (8 atoms, 400 k-points, bands at 172 k-points): 9 s on 16 vCPUs (AMD EPYC).", "Together these used 57 vCPU-minutes."]}}